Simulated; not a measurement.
{"formula": "PtP2O6", "space_group": "Pmna", "property": "large polarons", "method": {"name": "r²SCAN, by Fröhlich's model and Feynman's solution of it, from the band masses, the Born charges and the vibrations at Γ", "program": "dft", "known_error": "In our tests on six simple semiconductors and halides, the electrons' coupling lay within 20% of the value that follows from measurements in five (listed by Devreese, arXiv:cond-mat/0004497) and was half of it in CuCl (whose measured phonon we took from memory), and holes, edges of d or f bands and compounds of Pb, Bi or Po weren't tested."}, "notes": ["Spin–orbit coupling is left out. Where an edge is made of the levels of Pt, other than s levels, it can change that carrier's mass severalfold, and the other values change with the mass.", "Masses are in electron masses, at the polar phonons' energy from each band edge, and α is the Fröhlich coupling. The model leaves out short-range forces, which can trap a carrier whatever its α.", "Here k is in the reciprocal vectors of the cell that is given.", "The remaining notes are on the crystal's structure and ground state.", "In our tests on compounds of Rh, Ir, Pd, Pt or Au with oxygen or a halogen, the gap in r²SCAN was typically 30 to 50% narrower than HSE06's, which may itself be too wide.", "With spin–orbit coupling a gap in r²SCAN is usually too narrow, so it needn't be nearer the real one than the gap without."], "structure": {"cell": {"a": 12.47, "b": 4.584, "c": 4.286}, "sites": [["Pt", "2a", 0, 0, 0], ["P", "4f", 0.1723, 0.5, 0], ["O", "4g", 0.25, 0.3531, 0.25], ["O", "8i", 0.114, 0.264, 0.8277]], "relaxed_in": "r²SCAN", "starting_structure": "a guess, made by putting other elements into another crystal's structure, and relaxing or resizing it with learned potentials"}, "values": {"electron_frohlich_coupling": 3.4, "electron_polaron_binding_meV": null, "electron_polaron_mass_m_e": null, "hole_frohlich_coupling": null, "hole_polaron_binding_meV": null, "hole_polaron_mass_m_e": null, "mean_longitudinal_polar_phonon_meV": 99}, "ground_state": {"method": "r²SCAN", "program": "dft", "energy_above_hull_meV_per_atom": 0, "magnetic_order": "none"}, "notes_on_the_results": {"notes": ["ε∞ is 3.01 and ε₀ is 4.63, and 1/ε∞ − 1/ε₀, as a mean over directions, is 0.116. The longitudinal polar modes that screen most lie between 54 and 156 meV.", "Electrons, at Γ: the conductivity mass is 5.6, and α uses ⟨√m⟩² = 5.6. Summed over the polar modes, α is 3.40, and with a mean phonon of 98 meV the length √(ħ/2mω) is 2.6 Å. The polaron is bound by 349 meV, and its mass is 15. With the band's anisotropy, the coupling adds to the polaron's mass, to first order, as α = 4.44 would in a round band. By direction and band, the masses run from about 1.7 to 30 or more, so one mass stands for them only roughly. The polaron's binding and mass count as no value, and α is rough, since the length is too short for a model that treats the crystal as a continuum. Many carriers would lie further from the edge than the band was followed, so the conductivity mass and the polaron's mass are rough.", "Holes, at the zone-boundary point k = (0.5, 0.5, 0.5): the conductivity mass is 4.9, and α uses ⟨√m⟩² = 6.1, over 2 bands. Summed over the polar modes, α is 3.50, and with a mean phonon of 101 meV the length √(ħ/2mω) is 2.5 Å. The polaron is bound by 372 meV, and its mass is 16. With the band's anisotropy, the coupling adds to the polaron's mass, to first order, as α = 4.87 would in a round band. The bands' mixing, which is left out, would make the polaron heavier. By direction and band, the masses run from about 2.1 to 150 or more, so one mass stands for them only roughly. The polaron's binding and mass are unsure, and α is rough, since the length is too short for a model that treats the crystal as a continuum. None of these numbers for the holes counts as a value, since in r²SCAN another valley at a point near k = (0, 0, 0.48), or a flat stretch of the band, lies within 0.05 eV of their edge, and the model leaves that out.", "Each band within 0.12 eV of an edge is calculated out to 0.4 Å⁻¹ from it, and interpolated smoothly between the calculated directions. The conductivity mass is from the carriers' mean squared speed in those bands, by Boltzmann's weights. Their kT is set to two fifths of the phonons' energy, so that a parabolic band's current would be carried at that energy.", "For the coupling and the range of masses, a band is taken as a parabola in each direction, which understates α and the polaron's mass where it flattens further out. Where it doesn't reach the phonons' energy, the parabola is fitted where it comes nearest to that, and is rough. In the coupling, a split-off band counts by its Boltzmann factor at 300 K, or is left out if it's over 0.04 eV away and flat in some direction. A polaron's mass is the conductivity mass times the factor that Feynman's whole solution gives for the ellipsoid that best fits its band."]}, "run_times": {"this_property": ["r²SCAN DFPT Γ-point phonons, permittivity and Born charges with their ground state (18 atoms, 40 k-points, further k-points of its own for the field's response): 38 s on 16 vCPUs (AMD EPYC).", "r²SCAN single point with band energies, 2 runs (18 atoms, 40 k-points, bands at 56 k-points): 7 s each on 16 vCPUs.", "r²SCAN single point with band energies, 3 runs (18 atoms, 40 k-points): from 11 s (bands at 22 k-points) to 15 s (bands at 26 k-points) on 4 vCPUs (AMD EPYC), summing to 39 s.", "Together these used 16 vCPU-minutes."]}}